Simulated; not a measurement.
{"formula": "YRuRh2Ga4", "space_group": "R-3m", "property": "optical response and colour of a metal", "method": {"name": "r²SCAN", "program": "dft", "known_error": "In our tests on 21 metals, its reflectance near 633 nm missed the measured one by 4 percentage points in the median, but by 19 to 28 in copper, TiN and AuAl₂, and in an earlier test by 38 in VN."}, "notes": ["The spectrum is that of independent particles, without local fields or spin–orbit coupling. The free electrons' damping isn't calculated, but taken as 0.1 eV. The transitions between bands are smeared by 0.1 eV, and their lifetimes, which would smooth peaks and dips, are left out.", "A reflectance is a flat surface's at normal incidence, and the colour is that of its mirror reflection in daylight. They and ε are means over polarisations. The film is free-standing and has that mean ε, and the sunlight is AM1.5G. The sphere is far smaller than the wavelength, and a value for a range is a mean over photon energy.", "The lowest plasmon is taken as the first energy at which ε₁ rises through zero with an ε₂ under 2, or under 5 if that zero is sharp. The strongest peak of energy loss can lie far higher. Over 8 eV ε₁ often grazes zero, so the plasmon can be many eV wide, and another zero could have counted. Its energy hasn't been tested against measurement."], "structure": {"cell": {"a": 4.185, "c": 25.702}, "sites": [["Y", "3a", 0, 0, 0], ["Ru", "3b", 0, 0, 0.5], ["Rh", "6c", 0, 0, 0.2385], ["Ga", "6c", 0, 0, 0.1327], ["Ga", "6c", 0, 0, 0.4015]], "relaxed_in": "r²SCAN", "starting_structure": "a calculated one from the Alexandria database"}, "values": {"unscreened_plasma_energy_of_free_electrons_eV": 3.93, "least_unscreened_plasma_energy_over_polarisations_eV": 2.0, "polarisation_of_plasmon_and_onset": "across c", "lowest_plasmon_eV": 17.59, "interband_onset_eV": null, "reflectance_percent": {"450 nm": 49, "550 nm": 48, "633 nm": 53, "650 nm": 54}, "permittivity_at_633_nm": {"ε1": -0.57, "ε2": 19}, "interband_ε2": {"0.5 eV": 28, "0.75 eV": 25, "1 eV": 26, "1.25 eV": 21, "1.5 eV": 27, "2 eV": 18, "3 eV": 12, "5 eV": 7.2}, "plasmonic_quality_−ε1/ε2_at_633_nm": 0.03, "colour_CIELAB": {"L*": 76, "a*": 3, "b*": 1, "C*": 3}, "sunlight_absorbed_by_an_opaque_piece_percent": 46, "daylight_through_a_10_nm_film_percent": 27, "width_of_hyperbolic_range_eV": 0.0, "absorption_of_a_small_sphere_in_water_um2_per_um3": {"400 to 700 nm": 16, "700 to 1350 nm": 4.9}, "mean_interband_ε2_from_800_to_2500_nm": 25}, "ground_state": {"method": "r²SCAN", "program": "dft", "energy_above_hull_meV_per_atom": 55, "magnetic_order": "none"}, "notes_on_the_results": {"notes": ["The free electrons' plasma energy is 3.93 eV (4.6 across c and 2.0 along c). The plasmon is given for light polarised across c, where the crystal conducts best. That polarisation's ε₁ first rises through zero at 1.28 eV, but with an ε₂ of 21 that is too damped to count as a plasmon. The lowest zero that is sharp, or has little loss, is the plasmon at 17.59 eV.", "Up to 8 eV, the mean ε₂ of the transitions between bands has local peaks of 28 at 1.5 eV and 9.0 at 7.4 eV. For light polarised across c, the ε₂ of the transitions between bands is already over 1 at 0.3 eV, the lowest energy that is looked at, so no onset is given. A clear window, in which it stays under 1 just above the plasmon, is looked for only where the plasmon lies under 5 eV.", "At 633 nm, by axis, ε is −1.7 + 18i across c and 1.7 + 19i along c. Depending on the polarisation, it reflects 54% across c and 52% along c, a contrast of 2 points.", "Between 0.5 and 5 eV, a small sphere of it in water absorbs with its most prominent peak at 4.36 eV, where its cross-section for each volume is 50 μm² per μm³ and ε is 0.58 + 6.6i. The sphere's plasmon needs ε₁ near −3.5 and a small ε₂.", "From 0.34 eV to 1.28 eV, ε₁ is negative for one polarisation and positive for another, and that is the widest of several such stretches. But to count as hyperbolic it has to be larger in size than ε₂ in both, and no such range is 0.05 eV wide. Within that stretch it comes nearest at 0.64 eV, where ε is −21 + 34i across c and 13 + 22i along c."]}, "run_times": {"this_property": ["r²SCAN single point with independent-particle optics (8 atoms, 512 k-points, 118 bands, k·p interpolation between the k-points): 75 s on 4 vCPUs (AMD EPYC)."]}}